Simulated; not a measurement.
{"formula": "Sc2MnGeC", "space_group": "P4/mmm", "property": "plasma frequency and Fermi velocity", "method": {"name": "r²SCAN", "program": "The DFT code and BoltzTraP2 26.3.1", "known_error": "In our tests on 28 metals, its plasma frequencies missed the measured ones by 13% in the median and were mostly too high, most of all in the magnets Fe and FeSn, at 1.7 and 2.6 times the measured."}, "notes": ["BoltzTraP2 interpolated the bands from 1463 irreducible k-points. The sums over the Fermi surface are at 300 K, without spin–orbit coupling, averaged over magnetic domains. The plasma frequency is Drude's, unscreened. All electrons are taken to have one mean free path λ, which isn't calculated. Correlations that make electrons heavier are left out.", "These are the figures of the magnetic order that is given, and can change much with that order.", "The remaining notes are on the crystal's structure and ground state.", "r²SCAN can give a metal moments that are too large, or that the real one lacks, and can choose the wrong order."], "caution": "The crystal's structure or ground state is in some doubt; see the notes after the results.", "structure": {"cell": {"a": 4.488, "c": 3.974}, "sites": [["Sc", "2e", 0, 0.5, 0.5], ["Mn", "1a", 0, 0, 0], ["Ge", "1c", 0.5, 0.5, 0], ["C", "1b", 0, 0, 0.5]], "relaxed_in": "r²SCAN", "starting_structure": "a calculated one from the Alexandria database"}, "values": {"plasma_frequency_eV": 1.68, "rms_fermi_velocity_1e5_m_per_s": 3.48, "resistivity_times_mean_free_path_1e-16_ohm_m2": 66.1, "lowest_plasma_frequency_eV": 1.55, "highest_plasma_frequency_eV": 1.9, "resistivity_times_mean_free_path_along_best_axis_1e-16_ohm_m2": 52.2, "resistivity_times_mean_free_path_along_worst_axis_1e-16_ohm_m2": 76.3}, "ground_state": {"method": "r²SCAN", "program": "dft", "energy_above_hull_meV_per_atom": 0, "magnetic_order": "antiferromagnetic"}, "notes_on_the_results": {"notes": ["The plasma frequency is 1.55 eV in the ab plane and 1.90 along c, with a root mean square of 1.68. On their own k-mesh, these sums have 0.14 states per eV and atom at the Fermi level.", "The resistivity times λ is 76.3 × 10⁻¹⁶ Ω m² in the ab plane and 52.2 along c, with a harmonic mean of 66.1.", "The remaining notes are on the crystal's structure and ground state.", "In its magnetic order, a distortion strains the crystal by up to 0.3%, which is averaged out in the structure that is given."]}, "run_times": {"this_property": ["r²SCAN single point with band energies, 8 runs (10 atoms, 540 k-points, spin-polarised): from 18 s (bands at 97 k-points) to 41 s (bands at 731 k-points) on 16 vCPUs (AMD EPYC), summing to 4.0 min.", "BoltzTraP2, band interpolation and Boltzmann transport, 4 runs (10 atoms, 10 bands): from 3 s (97 irreducible k-points) to 13 s (1,463 irreducible k-points) on 4 vCPUs (AMD EPYC), summing to 25 s.", "Together these used 66 vCPU-minutes."]}}